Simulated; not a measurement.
{"fragment": "CH3CCH", "formula": "C3H4", "face": "Rh(100)", "about": "Part of a network of reactions for the thermal atomic layer deposition of Rh on itself. The slab was cut from the crystal at rev-vdW-DF2's lattice (a = 3.811 Å), and is 7.6 Å thick, with its lowest 60% of atoms held. In rev-vdW-DF2 its surface energy is 14% above that of the lowest face that was tried, (111). In rev-vdW-DF2's tests of this slab with Cl, CO and an adatom, a finer k-mesh than the energies' moved an energy of adsorption by up to 0.01 eV (0.6%), a wider cell (where the site was the same) by 0.007 eV (0.4%), and more held layers by 0.02 eV (1.1%), where the percentages are of those energies' mean size.", "method": "Plane-wave PAW DFT. rev-vdW-DF2 made the structures and vibrations, from starts that learned potentials proposed, and r²SCAN+rVV10, optB88-vdW and RPBE are single points on those structures. optB88-vdW is close kin to rev-vdW-DF2, so their agreement shows little, and RPBE has no dispersion, so it binds large fragments too weakly. A star marks what is adsorbed. Each fragment is alone in its cell on a clean face, where a film that grows is crowded and rough. Energies are electronic, with no zero-point energy unless they say so. The slab is Rh80, with its lowest 48 atoms held, in a cell of 1.16 nm² by 25 Å, with a dipole correction. Its k-mesh is 2×2 shifted for structures and 3×3 for energies, which are extrapolated from a Gaussian smearing of 0.2 eV. Each energy had a search for lower electronic states. rev-vdW-DF2's also tested for a magnet, and the other methods have spin only where it found one. Free molecules and solids were relaxed in rev-vdW-DF2 too, in cells and meshes of their own, and each method has one cutoff for them and the slab. Atoms count as bonded within 1.22 times the sum of their covalent radii plus 0.1 Å, and hollows of different stacking aren't told apart. Wavenumbers are with the slab held still, so by the reduced mass the stretch of a bond to one of its atoms is too low, by up to about half where that atom is much the lighter.", "search": "The learned potential PET-MAD relaxed 112 starts, which were made by docking it at random sites. It then tried 64 changes to the lowest. Another learned potential relaxed 144 more starts. DFT relaxed 3 of the proposed structures.", "known_errors": ["Against 9 binding energies of H, O and small molecules on Ru, Rh and Ir, derived from measurements, the mean absolute error was 0.33 eV (29% of the mean size) in rev-vdW-DF2, 0.49 (43%) in r²SCAN+rVV10, 0.33 (29%) in optB88-vdW and 0.29 (25%) in RPBE. In rev-vdW-DF2, all of them were too strong. RPBE's error is mostly that of NH₃ and two alkanes, which it binds too weakly or not at all. In rev-vdW-DF2, 7 differences between them of over 0.2 eV (0.61 on average) were 25% off, and 100% had the right sign. So rev-vdW-DF2 missed our pass mark (0.2 eV and 25%, with differences under 50% off and 85% right in sign). Trends between faces are barely tested. No measured case had a halogen, a precursor or a large ligand, or was on Mo or a compound.", "A random 75 early fragments were searched again, about three times as hard and from another seed. In rev-vdW-DF2 that found a state over 0.1 eV lower (3% of a mean formation energy) in 6 of them, by at most 0.8 eV. The larger ones among them had had about 50 to 65 starts on PET-MAD, where later ones have 112."], "first_starts_that_became_something_else_on_PET-MAD": {"CH3CC* + H*": 1}, "adsorption_energy_eV": {"reaction": "CH3CCH(g) → CH3CCH*", "rev-vdW-DF2": -3.3, "r²SCAN+rVV10": -3.62, "optB88-vdW": -3.17, "RPBE": -2.31, "range": "1.31 eV, 42% of their mean size (0.45 eV without RPBE)", "signs": "agree"}, "formation_energy_eV": {"reaction": "3 CH4(g) → CH3CCH* + 4 H2(g)", "rev-vdW-DF2": 1.54, "r²SCAN+rVV10": 1.69, "optB88-vdW": 1.59, "RPBE": 2.66, "range": "1.12 eV, 60% of their mean size (0.15 eV without RPBE)", "signs": "agree"}, "desorption": {"about": "Whole, by detailed balance with an ideal gas, assuming that every collision sticks with no barrier, on 15 sites a nm². It may react sooner. The adsorbate's atoms vibrate harmonically on a rigid slab, with imaginary modes and those under 50 cm⁻¹ raised to that, which understates the entropy of what is loosely bound.", "°C": [200, 300, 400], "rev-vdW-DF2_zero_point_change_on_adsorbing_eV": 0.03, "free_energy_of_adsorption_at_10_Pa_eV": {"rev-vdW-DF2": [-2.01, -1.75, -1.48], "r²SCAN+rVV10": [-2.34, -2.07, -1.81], "optB88-vdW": [-1.89, -1.62, -1.36], "RPBE": [-1.02, -0.76, -0.49]}, "log10_rate_constant_per_s": {"rev-vdW-DF2": [-17.3, -11.3, -7.1], "r²SCAN+rVV10": [-20.8, -14.1, -9.5], "optB88-vdW": [-16.0, -10.2, -6.2], "RPBE": [-6.8, -2.6, 0.3], "range": [14.0, 11.5, 9.8], "range_without_RPBE": [4.8, 3.9, 3.3]}}, "in_rev-vdW-DF2": {"bonded": "C to 2 Rh (×2)", "bonds_to_the_slab_Å": {"C1–Rh(s)": [2.06, 2.06], "C3–Rh(s)": [2.08, 2.08]}, "own_bonds_Å": {"C1–H2": 1.11, "C1–C3": 1.42, "C3–C4": 1.51, "C4–H5": 1.1, "C4–H6": 1.1, "C4–H7": 1.1}, "bader_charge_e": -0.28, "bader_charges_e": {"C1": -0.24, "H2": 0.06, "C3": -0.19, "C4": 0.02, "H5": 0.02, "H6": 0.02, "H7": 0.02}, "work_function_eV": {"clean": 5.37, "with_it": 4.96}, "d_band_centre_of_the_bonded_atoms_when_clean_eV": -1.69, "largest_move_of_a_slab_atom_Å": 0.07, "wavenumbers_cm-1": "117 125 152 243 329 357 386 588 714 911 944 972 1089 1233 1329 1404 1416 2909 2924 2968 3008", "poses_and_their_eV_above_it_on_the_structures_mesh": [["C to 2 Rh (×2)", 0.0], ["C to 2 Rh (×2)", 0.24]], "structure_Å": "C1 0.00 0.00 1.49; H2 0.00 -0.59 2.42; C3 0.00 1.42 1.54; C4 -0.01 2.17 2.85; H5 -0.90 1.90 3.43; H6 0.00 3.26 2.70; H7 0.88 1.90 3.44; Rh(s) 1.33 -0.68 0.07; Rh(s) -1.33 -0.68 0.07; Rh(s) 1.33 2.02 0.06; Rh(s) -1.33 2.02 0.06"}, "run_times": ["a search for a fragment's poses with the learned potential PET-MAD (87 atoms): 383 s on 16 vCPUs (Intel Xeon).", "relaxations with a learned potential, and not DFT (87 atoms): 30 s on one shared H100.", "rev-vdW-DF2 relaxation of a slab, 4 runs (80 to 87 atoms): 67 to 258 s each on 16 vCPUs (AMD EPYC, Intel Xeon).", "rev-vdW-DF2 single point on a slab, with a search for lower electronic states, 3 runs (80 to 87 atoms): 36 to 1,062 s each on 16 vCPUs (AMD EPYC, Intel Xeon).", "r²SCAN+rVV10 single point on a slab, with a search for lower electronic states, 2 runs (80 to 87 atoms): 157 to 182 s each on 16 vCPUs (AMD EPYC).", "optB88-vdW single point on a slab, with a search for lower electronic states, 2 runs (80 to 87 atoms): 103 to 129 s each on 16 vCPUs (AMD EPYC, Intel Xeon).", "RPBE single point on a slab, with a search for lower electronic states, 2 runs (80 to 87 atoms): 69 to 153 s each on 16 vCPUs (Intel Xeon).", "rev-vdW-DF2 force constants of an adsorbate by finite differences in the DFT code, 2 runs (87 atoms): 467 to 774 s each on 16 vCPUs (AMD EPYC)."]}